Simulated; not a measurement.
{"formula": "Ra2MgBr6", "space_group": "P2_1/c", "property": "relaxed structure and formation energy", "method": {"name": "r²SCAN+rVV10", "program": "dft", "known_error": "On compounds with a large volume per atom in our tests, it missed measured formation enthalpies by 0.06 eV per atom and volumes by 1.7% on average."}, "notes": ["The values with spin–orbit coupling rest on a further run, with no atom moved. All the others leave it out.", "The hull is built from a list of measured and predicted phases of these elements, in the same method. Most of those were relaxed by a learned potential and then loosely by DFT, which in a few left the potential's cell as it was.", "A label such as Br1 counts that element's sites, in the structure's order.", "The formation energy is relative to bcc Ra, hcp Mg and solid Br₂.", "Our list of phases has no other structure of this formula, so none was compared.", "Nearly all the compounds of Ra from which the hull is built are copies of like elements' compounds, so a missing competing phase is likelier than usual.", "Radium has no stable isotope, so this crystal is radioactive.", "The gap of a halide in r²SCAN+rVV10 is typically 25 to 35% too narrow, by our tests.", "With spin–orbit coupling a gap in r²SCAN+rVV10 is usually too narrow, so it needn't be nearer the real one than the gap without."], "structure": {"cell": {"a": 7.061, "b": 8.266, "c": 12.37, "beta": 123.38}, "sites": [["Ra", "4e", 0.2834, 0.0961, 0.743], ["Mg", "2a", 0, 0, 0], ["Br", "4e", 0.1728, 0.0128, 0.2509], ["Br", "4e", 0.2136, 0.7103, 0.0414], ["Br", "4e", 0.3547, 0.171, 0.0398]], "relaxed_in": "r²SCAN+rVV10", "before_relaxation": {"source": "a guess, made by putting other elements into another crystal's structure, with its cell estimated from like compounds, by learned potentials and a fit to DFT's volumes", "space_group": "P2_1/c", "cell": {"a": 7.179, "b": 8.404, "c": 12.332, "beta": 123.88}, "sites": [["Ra", "4e", 0.2832, 0.0923, 0.7409], ["Mg", "2a", 0, 0, 0], ["Br", "4e", 0.1803, 0.018, 0.2552], ["Br", "4e", 0.2118, 0.7155, 0.0418], ["Br", "4e", 0.3512, 0.1692, 0.0376]]}}, "values": {"formation_energy_eV_per_atom": -2.236, "energy_above_hull_meV_per_atom": 8, "cohesive_energy_eV_per_atom": 3.8, "band_gap_eV": 4.89, "gap_is_direct": true, "least_direct_gap_eV": 4.89, "density_g_per_cm3": 5.27, "volume_Å3_per_atom": 33.49, "magnetic_order": "none", "formation_energy_with_spin_orbit_eV_per_atom": -2.23, "band_gap_with_spin_orbit_eV": 4.76, "least_direct_gap_with_spin_orbit_eV": 4.76, "dimensions_of_bonding": 3, "is_polar": false, "nearest_neighbours_Å": {"Mg–Br": 2.64, "Ra–Br": 3.33}, "neighbours": {"Ra": "9 Br (8 at 3.33 to 3.48 and 1 at 3.90 Å)", "Mg": "6 Br (2 at 2.64, 2 at 2.67 and 2 at 2.72 Å) [MgBr₆ octahedron, angles 86 to 94°]", "Br1": "1 Mg at 2.64 Å and 3 Ra (1 at 3.34, 1 at 3.38 and 1 at 3.90 Å)", "Br2": "1 Mg at 2.72 Å and 3 Ra (1 at 3.39, 1 at 3.44 and 1 at 3.46 Å)", "Br3": "1 Mg at 2.67 Å and 3 Ra (1 at 3.33, 1 at 3.42 and 1 at 3.48 Å)"}, "lowest_mixture_of_other_formulas": [{"formula": "RaBr2", "space_group": "Pnma", "share_of_atoms": 0.667, "formation_energy_eV_per_atom": -2.511, "structure_is_by_analogy": true}, {"formula": "MgBr2", "space_group": "P-3m1", "share_of_atoms": 0.333, "formation_energy_eV_per_atom": -1.71, "structure_is_from": "the Materials Project"}], "energy_above_that_mixture_meV_per_atom": 8}, "notes_on_the_results": {"notes": ["DFT reaches this structure both by itself and after a learned potential has taken the relaxation's first steps. No distortion of lower symmetry was looked for, except any that an order of spins or orbitals brings, so the crystal may be unstable against one.", "Through its 9 Br, Ra shares faces with 2 Ra and 2 Mg, edges with 2 Ra and 1 Mg, and corners with 8 Ra and 1 Mg. Through its 6 Br, Mg shares faces with 4 Ra, edges with 2 Ra, and corners with 2 Ra.", "The relaxed crystal is itself among the listed phases, one built by analogy with a form of Ba₂MgBr₆.", "No moments survive from a start with parallel spins.", "The band gap is direct, at Γ."]}, "run_times": {"relaxation_and_ground_state": ["The learned potential PET-MAD, first guess at the structure, which DFT may not use (18 atoms): 12 s on 4 vCPUs (AMD EPYC).", "r²SCAN+rVV10 single point, 3 runs (18 atoms): from 19 s (72 k-points) to 41 s (18 k-points, spin-polarised) on 16 vCPUs (Intel Xeon), summing to 98 s.", "r²SCAN+rVV10 single point (18 atoms, 12 k-points): 44 s on 4 vCPUs (Intel Xeon).", "r²SCAN+rVV10 relaxation, 3 runs (18 atoms): from 27 s (24 k-points, 2 steps) to 3.0 min (18 k-points, 14 steps) on 16 vCPUs (Intel Xeon), summing to 4.6 min.", "r²SCAN+rVV10 single point with band energies, 2 runs (18 atoms, 24 k-points): 17 s (bands at 5 k-points) and 57 s (bands at 53 k-points) on 16 vCPUs (Intel Xeon).", "r²SCAN+rVV10+SOC single point with band energies, 2 runs (18 atoms, 12 k-points): 4.0 min (bands at 12 k-points) and 16 min (with a search for the band edges over many further k-points) on 16 vCPUs (Intel Xeon).", "Together these used 7.4 vCPU-hours."]}}